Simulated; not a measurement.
{"formula": "Ru2SiB2", "space_group": "I4/mmm", "property": "Mössbauer parameters", "of": {"nucleus": "99Ru"}, "method": {"name": "r²SCAN", "program": "dft", "known_error": "In our tests its isomer shifts missed 11 measured ones by 0.06 mm/s on average, of a range of 1.9."}, "notes": ["The parameters are for atoms at rest. Velocities are for the γ ray of 89.4 keV. The coupling is eQVzz, for the excited level's tabulated quadrupole moment Q of +231 mb (Stone, IAEA, INDC(NDS)-0833, 2021).", "The isomer shift is against Ru metal, from the density at the nucleus by a straight line that is fitted to the measured shifts of 11 sites. Four of those are complex ions, which we calculated in salts of our own choice. We haven't compared this nucleus's calculated couplings with measured ones."], "structure": {"cell": {"a": 2.893, "c": 12.341}, "sites": [["Ru", "4e", 0, 0, 0.383], ["Si", "2a", 0, 0, 0], ["B", "4d", 0, 0.5, 0.25]], "relaxed_in": "r²SCAN", "starting_structure": "a calculated one from the Alexandria database"}, "values": {"sites": {"Ru": {"isomer_shift_mm_per_s": -0.2, "quadrupole_coupling_mm_per_s": -0.23, "Vzz_1e21_V_per_m2": -2.97, "asymmetry": 0, "Vzz_axis": "along c"}}}, "ground_state": {"method": "r²SCAN", "program": "dft", "energy_above_hull_meV_per_atom": 0, "magnetic_order": "none"}, "notes_on_the_results": {"notes": ["By Löwdin's projections, Ru's d orbitals hold 7.31 electrons, and dxy + dx²−y² − (dxz + dyz)/2 − dz² is +0.14, with z along the axis of Vzz. These counts move charge from anions to cations, so they compare only between sites with like neighbours, and to about 0.03 electron. A positive imbalance makes Vzz more positive, but uneven p orbitals, which aren't counted, often outweigh it."]}, "run_times": {"this_property": ["r²SCAN single point with electric field gradients, 2 runs (5 atoms): 11 s (3,888 k-points) and 18 s (8,000 k-points) on 4 vCPUs (AMD EPYC).", "r²SCAN single point (5 atoms, 1,728 k-points): 9 s on 4 vCPUs (AMD EPYC).", "Together these used 2.5 vCPU-minutes."]}}